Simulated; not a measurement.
{"formula": "KLaSe2", "space_group": "P6_3/mmc", "property": "spin–orbit splittings at the band edges", "method": {"name": "r²SCAN with spin–orbit coupling", "program": "dft", "known_error": "In our tests on 11 semiconductors with no atom heavier than tellurium, r²SCAN's split-off energies were typically 5% under the measured ones (in Carrier and Wei, arXiv:cond-mat/0403409), while its gaps are usually too narrow, and its spin splittings have had only one test against measurement (Sakano et al., arXiv:1205.3005)."}, "notes": ["The bands, and so the gap, were made self-consistent with spin–orbit coupling, with no atom moved.", "The crystal has an inversion, which with time reversal keeps every level twofold, so no band's spins are split.", "The remaining notes are on the crystal's structure and ground state.", "The gap in r²SCAN+rVV10 is typically 20 to 30% too narrow, by our tests."], "structure": {"cell": {"a": 4.401, "c": 15.247}, "sites": [["K", "2c", "1/3", "2/3", 0.25], ["La", "2a", 0, 0, 0], ["Se", "4f", "1/3", "2/3", 0.6072]], "relaxed_in": "r²SCAN+rVV10", "starting_structure": "a guess, made by putting other elements into a structure that a learned potential had relaxed, and scaling its cell"}, "values": {"r²SCAN_gap_without_the_coupling_eV": 2.58, "r²SCAN_gap_with_the_coupling_eV": 2.53, "valence_top_at": "Γ", "conduction_bottom_at": "M", "valence_spin_splitting_meV": 0, "valence_spin_splitting_coefficient_α_eV_Å": 0, "conduction_spin_splitting_meV": 0, "conduction_spin_splitting_coefficient_α_eV_Å": 0}, "ground_state": {"method": "r²SCAN+rVV10", "program": "dft", "energy_above_hull_meV_per_atom": 10, "magnetic_order": "none"}, "notes_on_the_results": {"notes": ["Without the coupling, neither edge is a threefold level that lies clear of the other bands, so no split-off energy is given.", "The remaining notes are on the crystal's structure and ground state.", "The crystal lies 10 meV per atom above another structure of this formula, one built by analogy with a form of KSmSe₂, in space group R-3m."]}, "run_times": {"this_property": ["r²SCAN single point, 2 runs (8 atoms): 8 s (243 k-points) and 9 s (50 k-points) on 4 vCPUs (Intel Xeon).", "r²SCAN single point with band energies, 2 runs (8 atoms, 50 k-points): 11 s (bands at 15 k-points) and 15 s (bands at 48 k-points) on 4 vCPUs (Intel Xeon).", "r²SCAN+SOC single point with band energies (8 atoms, 50 k-points, with a search for the band edges over many further k-points): 11 s on 16 vCPUs (Intel Xeon).", "Together these used 5.8 vCPU-minutes."]}}